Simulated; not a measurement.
{"formula": "Bi6SeO12", "space_group": "R-3", "property": "point defect", "of": {"defect": "Cl on O's site", "site": ["O", "18f", 0.0363, 0.161, 0.8894]}, "method": {"name": "HSE06 supercell at one k-point, with the atoms held where r²SCAN left them after a search in PBEsol, and corrected for its size", "program": "VASP 6.6.1, with our DFT code for the band gap and the permittivities, and pydefect 0.10.1 for the correction", "known_error": "Twenty donors' levels were 0.13 eV from measured ones on average, but the eight deeper than 0.1 eV were 0.3 off and the worst 1.2."}, "notes": ["Charges from +1 to −1 were calculated, in a supercell of 76 atoms whose images lie 10.4 Å apart. There, at one mean-value k-point, away from Γ, VASP relaxed eleven defect structures with PBEsol, and then, with r²SCAN, the best at each charge that the defect held. A relaxation stops, often at its first step in the second functional, once it is predicted to gain under 4 meV more in the first or 8 meV in the second, and that gain is counted. One that runs out of steps may have up to 50 meV left. The size correction (after Kumagai and Oba) uses a static permittivity of 25 to 46 by axis. Of two sites it is on the one that is lowest at a charge of +1, by 0.75 eV in PBEsol. Its other charges were started only there, and on another site its levels may differ.", "Only the nearest neighbours are listed, so longer bonds may be left out.", "In such a compound of Bi, HSE06's gap may be too wide as well as too narrow, and the levels' depths err with it.", "The remaining notes are on the crystal's structure and ground state.", "With spin–orbit coupling a gap in r²SCAN is usually too narrow, so it needn't be nearer the real one than the gap without."], "caution": "Some of these results are doubtful; see the notes after them.", "structure": {"cell": {"a": 10.412, "c": 9.186}, "sites": [["Bi", "18f", 0.0471, 0.2372, 0.6597], ["Se", "3a", 0, 0, 0], ["O", "18f", 0.0363, 0.161, 0.8894], ["O", "18f", 0.0399, 0.203, 0.3922]], "relaxed_in": "r²SCAN", "starting_structure": "a calculated one from the Alexandria database"}, "values": {"host_band_gap_eV": 3.03, "stable_charges": null, "transition_levels": [{"charges": "+1/-1", "above_valence_band_eV": null, "below_conduction_band_eV": null}]}, "ground_state": {"method": "r²SCAN", "program": "our DFT code", "energy_above_hull_meV_per_atom": 103, "magnetic_order": "none"}, "notes_on_the_results": {"notes": ["VASP then ran HSE06 on two of the defect's structures and on the perfect cell, with the atoms held. Those are the states that were stable in r²SCAN or might become so, and the hybrid hasn't tested any other charge. The valence-band top is the perfect cell's highest level, moved by r²SCAN's step from its k-point to the true top, and the gap of 3.0 eV is HSE06's by our DFT code. These values leave out spin–orbit coupling, which narrows the ground state's gap by 0.13 eV.", "As the Fermi level rises through the gap, the defect's charge seems to go from +1 to −1. (+1/−1) isn't settled: at a charge of 0, the search for a trapped hole found only one that has at most a quarter of its orbital on any one atom, and whose depth this method can't give. Such a carrier can still be a small polaron that one atom shares with its neighbours. By r²SCAN or r²SCAN+rVV10, with the self-interaction taken out, most that we examined had over two thirds of their orbital on seven atoms. Whatever that state's energy, the charges +1 and −1 cross 1.44 eV above the valence-band top and 1.59 eV below the conduction-band bottom, so the acceptor level is at least that deep. The charge of +1 may not be stable at all, since the state at a charge of 0 may lie lower.", "Counting from the valence-band top, the study from r²SCAN's energies, in the same gap, has (+1/−1) unsettled at 1.36 eV.", "At a charge of +1, it has 3 Bi at 2.58 to 2.98 Å, 1 Se at 2.60 Å and 5 O at 2.89 to 3.10 Å, where O had 1 Se at 1.83 Å, 3 Bi at 2.24 to 2.92 Å and 5 O at 2.54 to 3.11 Å. At a charge of −1, it has 3 Bi at 2.55 to 2.96 Å, 1 Se at 2.63 Å and 3 O at 2.90 to 3.08 Å, where O had 1 Se at 1.83 Å, 3 Bi at 2.24 to 2.92 Å and 3 O at 2.54 to 3.11 Å, and lies 0.3 Å off the site, and 2 O atoms have moved 0.7 to 0.8 Å off their sites.", "At a charge of −1, HSE06 leaves a force of 0.7 eV/Å, net of any in the perfect cell, on an atom, so that state might gain up to some tenths of an eV by relaxing.", "The remaining notes are on the crystal's structure and ground state.", "Without spin–orbit coupling, a wide gap in r²SCAN of an oxide of Bi is typically within about 10% of the measured edge of absorption."]}, "run_times": {"this_property": ["Our DFT code, r²SCAN single point, 2 runs (19 atoms): 24 s (54 k-points) and 31 s (144 k-points) on 4 vCPUs.", "Our DFT code, HSE06 single point with band energies (19 atoms, 54 k-points, bands at 2 k-points): 99 s on 16 vCPUs (AMD EPYC).", "Our DFT code, r²SCAN single point with band energies (19 atoms, 80 k-points, bands at 4 k-points): 16 s on 4 vCPUs (Intel Xeon 6975P-C).", "Our DFT code, r²SCAN DFPT Γ-point phonons, permittivity and Born charges with their ground state (19 atoms, 4×4×4 k-mesh, further k-points of its own for the field's response): 3.6 min on 4 vCPUs (Intel Xeon 6975P-C).", "pydefect, finite-size charge corrections, 21 runs: 2 to 5 s each on 4 vCPUs, summing to 68 s.", "Its runs, timed or not, include those on the perfect crystal, and the semilocal search for the defect's structures."]}}